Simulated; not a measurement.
{"material": "amorphous SiO₂/largely crystalline HfO₂ with an oxide layer of 75% Ta and 25% Sc", "family": "dipole layers between amorphous silica and largely crystalline hafnia", "design": {"dopant": "Sc", "codopant": "Ta", "share": 75}, "added_cations_1e14_per_cm2": {"Sc": 1.81, "Ta": 5.44}, "method": "Learned potentials made this structure. NEP89 quenched the two films, and PET-MAD relaxed them, and then, with every mass set to 25 u, melted the middle of the stack at 5000 K, held it at 3200 K for 4.5 ps, cooled it to 1400 K in 9 ps and then to 100 K, and relaxed it. r²SCAN at 500 eV (PAW, Γ point, dipole correction) then relaxed it for up to 12 steps, towards 0.12 eV/Å. Atoms tagged 0 stayed where the potentials put them, and those tagged 2 moved as one body. The undoped stacks' and crystalline oxides' values were calculated beforehand in the DFT code, with the same PAW files. A threshold shift is the vacuum step of a blank, which is the same stack with a layer of HfO₂, less this stack's.", "check_against_measurements": "This method missed its check: for six elements, differences between mean shifts were 0.32 V off, where 0.25 was allowed and predicting no change gives 0.44. That supports a large change's direction, and not its size. The other quantities are unchecked. Measured with Sc alone, in other stacks: −0.05 V for a whole film of its oxide, with fixed charge taken out (Adachi et al., ECS Transactions 11(4), 157, 2007).", "limits": "There is no silicon channel, gate metal or fixed charge, and the layer was put at the interface by hand. The potentials have no explicit long-range electrostatics. PET-MAD's energies favour large dipoles more than r²SCAN's do, so it probably exaggerates differences between layers. The slab's free faces can set its gap. The melt's height is fixed by an assumed volume for each oxide, which the added thickness mostly repeats.", "note": "This is one small glass. Its step scatters from glass to glass by 0.6 to 1.2 V, depending on the layer, so only the mean of many is a prediction. A state's shares are as the DFT code divides it among the atoms, and another division would give other shares.", "zero_of_the_shifts": "The blank only adds HfO₂ to HfO₂, which should shift nothing, yet its vacuum step lies 0.26 ± 0.05 V from that of the stack with no layer, for an unknown cause. So the zero of these shifts is unsure by about that much, and those from the blank were mostly more negative than the measured ones. This layer's mean shift is negative from the blank and positive from the stack with no layer, so the calculation doesn't show which way it moves a threshold.", "threshold_shift_of_all_cells_V": {"mean": -0.075, "standard_error": 0.071, "cells": 124, "mean_from_the_stack_with_no_layer": 0.193}, "r2SCAN": {"vacuum_step_hafnia_less_silica_eV": -1.433, "slab_gap_eV": 3.936, "highest_filled_state_shares": {"O": 0.95, "Si": 0.01, "Hf": 0.03, "Ta": 0.01, "Sc": 0.0}, "lowest_empty_state_shares": {"O": 0.35, "Si": 0.01, "Hf": 0.03, "Ta": 0.54, "Sc": 0.07}, "threshold_shift_V": -0.06, "largest_force_left_eV_per_angstrom": 0.095, "dopants": {"Sc": {"effective_coordination_number": 4.79, "oxygen_bond_angstrom": 2.06, "share_of_its_oxygens_on_Si": 0.4, "share_of_its_oxygens_on_Hf": 0.5}, "Ta": {"effective_coordination_number": 4.92, "oxygen_bond_angstrom": 1.935, "share_of_its_oxygens_on_Si": 0.23, "share_of_its_oxygens_on_Hf": 0.62}}, "Si_O_Si_bridges": 43, "oxygens_on_one_Si": 10, "O_O_bonds": 0}, "HSE06_on_that_structure": {"vacuum_step_hafnia_less_silica_eV": -1.561, "slab_gap_eV": 5.077}, "structure_from_the_learned_potentials": {"cell_angstrom": [10.5, 10.5, 30.0], "elements": "O Si Si O O Si Si O O Si O O Si O O O O O Si O O O O O O O O O Si O O Si O O O Si Si O O O Si O O O Si O O Si O O Si Si Si O Si O O O O Si O O Si Si Si O Si Si O O O O Hf Hf O Hf Hf O O O Hf Hf O O O O O O O O O O Hf O O O Hf Hf Hf O O O O O O Hf O Hf O O O O O O O O O Hf Hf Hf O O O Hf O O O Hf O O Hf Hf Hf O O Hf O O Hf O O Hf O Hf Ta O O Sc O Sc O Ta O O O Ta O Ta Ta O O O O O O O O O Ta O", "tags": "10001011111010010011000010101010111011110000100001011100011010100010011012111211221212221212222112122111222112121122222121111112121121222211112211111111111111111111111111", "positions_angstrom": [[10.098, 0.191, 10.061], [2.773, 7.508, 6.367], [5.548, 6.995, 7.171], [3.584, 1.217, 8.112], [2.484, 8.869, 12.326], [3.217, 6.475, 8.878], [10.434, 5.074, 10.868], [2.507, 1.879, 10.493], [3.413, 9.906, 10.09], [6.799, 8.257, 13.889], [8.374, 2.491, 9.389], [2.497, 7.604, 7.967], [1.413, 9.6, 13.323], [8.548, 8.969, 6.209], [0.393, 4.509, 6.946], [8.24, 7.525, 13.904], [6.854, 7.806, 7.683], [10.115, 5.268, 9.309], [3.619, 0.982, 9.698], [9.779, 6.987, 15.887], [9.142, 8.653, 8.78], [6.147, 5.694, 6.41], [2.276, 0.732, 5.98], [8.913, 0.657, 7.747], [1.275, 4.141, 10.888], [10.33, 0.14, 5.602], [0.613, 0.248, 12.45], [8.212, 4.478, 7.653], [9.766, 0.473, 11.616], [4.796, 1.503, 5.83], [9.057, 4.333, 11.298], [2.027, 4.667, 6.9], [3.112, 7.126, 10.377], [8.648, 9.918, 12.166], [5.02, 1.754, 10.044], [0.05, 9.358, 9.2], [5.365, 3.348, 9.835], [6.382, 8.802, 12.367], [5.726, 2.695, 15.205], [5.599, 7.467, 14.695], [6.69, 4.342, 7.11], [7.545, 0.778, 5.486], [4.416, 7.71, 6.215], [2.776, 3.269, 6.49], [7.1, 10.154, 11.696], [5.593, 3.934, 8.253], [2.401, 5.958, 5.932], [9.656, 5.201, 7.762], [9.346, 6.672, 7.151], [6.346, 0.822, 12.619], [8.824, 0.057, 6.214], [2.67, 3.388, 11.08], [2.55, 8.629, 10.73], [1.027, 8.559, 10.168], [1.202, 10.078, 6.307], [2.55, 5.073, 8.388], [4.798, 6.534, 8.532], [0.098, 6.299, 11.854], [4.014, 4.084, 10.418], [6.364, 1.635, 6.243], [6.637, 3.521, 10.869], [6.475, 1.238, 7.825], [8.218, 3.062, 10.897], [3.366, 1.736, 6.597], [7.773, 1.135, 8.809], [0.888, 9.844, 7.898], [4.905, 6.276, 15.642], [8.456, 7.984, 7.475], [6.737, 3.186, 5.998], [2.939, 3.365, 12.695], [7.239, 0.156, 10.116], [1.851, 8.677, 5.714], [2.692, 0.879, 19.318], [4.598, 2.305, 24.088], [9.82, 9.979, 20.812], [7.991, 3.562, 20.366], [1.261, 3.675, 20.343], [2.847, 1.156, 24.512], [6.192, 2.357, 20.505], [6.045, 5.563, 16.552], [2.845, 10.222, 22.985], [6.35, 10.221, 22.983], [9.907, 7.554, 20.023], [4.598, 3.558, 22.506], [3.604, 6.558, 16.645], [6.35, 8.848, 24.453], [9.848, 8.847, 24.464], [8.109, 8.81, 22.501], [2.879, 9.941, 20.855], [2.845, 6.409, 24.513], [6.38, 9.969, 20.884], [4.598, 0.833, 22.697], [9.845, 4.967, 22.989], [8.097, 6.086, 22.693], [6.349, 1.156, 24.511], [6.386, 7.456, 20.662], [8.155, 8.618, 20.373], [4.597, 7.555, 24.085], [4.417, 1.733, 16.696], [1.089, 8.809, 22.501], [8.1, 3.56, 22.504], [7.991, 9.985, 18.895], [1.307, 7.322, 18.246], [0.807, 1.914, 19.494], [1.097, 0.837, 22.696], [2.844, 4.969, 22.991], [4.596, 6.083, 22.698], [9.896, 0.522, 18.753], [6.326, 4.902, 20.847], [6.349, 3.597, 24.459], [10.308, 0.14, 15.037], [8.1, 0.836, 22.693], [8.964, 1.899, 11.811], [7.867, 7.154, 18.609], [1.096, 3.558, 22.509], [2.843, 8.849, 24.453], [6.347, 6.408, 24.512], [8.1, 2.303, 24.087], [6.347, 4.97, 22.988], [9.828, 7.308, 17.814], [4.598, 8.808, 22.501], [7.362, 4.532, 18.68], [4.665, 10.363, 19.006], [6.523, 0.842, 19.249], [4.582, 5.063, 18.941], [2.642, 0.692, 17.13], [9.848, 4.395, 20.734], [8.099, 7.555, 24.084], [2.888, 2.274, 20.782], [9.843, 3.595, 24.463], [1.143, 8.556, 20.34], [4.651, 8.768, 20.325], [1.094, 7.556, 24.086], [2.892, 4.786, 20.965], [9.844, 6.404, 24.514], [9.848, 10.217, 22.987], [9.847, 1.152, 24.514], [1.095, 6.084, 22.698], [4.456, 3.516, 20.349], [4.014, 2.399, 18.594], [1.888, 4.79, 18.669], [9.35, 8.948, 15.197], [2.847, 3.598, 24.464], [1.096, 2.302, 24.091], [2.675, 4.133, 14.375], [9.14, 4.564, 13.913], [8.497, 1.906, 19.417], [10.13, 6.382, 13.755], [0.81, 2.702, 14.642], [6.952, 3.787, 16.842], [2.955, 2.784, 15.727], [6.427, 1.048, 14.504], [4.903, 7.483, 18.682], [4.203, 5.208, 14.591], [0.404, 8.428, 13.892], [9.462, 3.163, 14.967], [8.173, 1.816, 14.744], [1.322, 1.114, 15.74], [6.268, 6.175, 19.203], [1.342, 5.346, 14.422], [7.327, 9.64, 14.755], [1.166, 9.945, 18.947], [5.066, 0.242, 15.485], [9.666, 9.176, 17.246], [2.229, 10.427, 14.466], [8.906, 3.881, 16.551], [0.003, 1.482, 17.062], [2.919, 7.465, 20.162], [2.979, 6.321, 18.474], [6.357, 1.895, 17.513]]}, "structure_after_r2SCAN": {"cell_angstrom": [10.5, 10.5, 30.0], "elements": "O Si Si O O Si Si O O Si O O Si O O O O O Si O O O O O O O O O Si O O Si O O O Si Si O O O Si O O O Si O O Si O O Si Si Si O Si O O O O Si O O Si Si Si O Si Si O O O O Hf Hf O Hf Hf O O O Hf Hf O O O O O O O O O O Hf O O O Hf Hf Hf O O O O O O Hf O Hf O O O O O O O O O Hf Hf Hf O O O Hf O O O Hf O O Hf Hf Hf O O Hf O O Hf O O Hf O Hf Ta O O Sc O Sc O Ta O O O Ta O Ta Ta O O O O O O O O O Ta O", "tags": "10001011111010010011000010101010111011110000100001011100011010100010011012111211221212221212222112122111222112121122222121111112121121222211112211111111111111111111111111", "positions_angstrom": [[10.12, 0.218, 10.016], [2.773, 7.508, 6.367], [5.548, 6.995, 7.171], [3.584, 1.217, 8.112], [2.567, 8.91, 12.289], [3.217, 6.475, 8.878], [10.424, 5.101, 10.877], [2.526, 1.913, 10.492], [3.425, 9.923, 10.054], [6.903, 8.382, 13.816], [8.359, 2.505, 9.378], [2.497, 7.604, 7.967], [1.507, 9.696, 13.241], [8.548, 8.969, 6.209], [0.393, 4.509, 6.946], [8.311, 7.601, 13.878], [6.854, 7.806, 7.683], [10.115, 5.268, 9.309], [3.629, 1.004, 9.697], [9.899, 7.227, 15.849], [9.142, 8.653, 8.78], [6.147, 5.694, 6.41], [2.276, 0.732, 5.98], [8.913, 0.657, 7.747], [1.263, 4.16, 10.892], [10.33, 0.14, 5.602], [0.727, 0.331, 12.344], [8.212, 4.478, 7.653], [9.842, 0.543, 11.569], [4.796, 1.503, 5.83], [9.028, 4.392, 11.302], [2.027, 4.667, 6.9], [3.12, 7.134, 10.371], [8.735, 9.995, 12.149], [5.034, 1.767, 10.046], [0.05, 9.358, 9.2], [5.37, 3.364, 9.826], [6.478, 8.864, 12.284], [5.739, 2.853, 14.999], [5.625, 7.697, 14.568], [6.69, 4.342, 7.11], [7.545, 0.778, 5.486], [4.416, 7.71, 6.215], [2.776, 3.269, 6.49], [7.181, 10.218, 11.666], [5.593, 3.934, 8.253], [2.401, 5.958, 5.932], [9.656, 5.201, 7.762], [9.346, 6.672, 7.151], [6.432, 0.906, 12.553], [8.824, 0.057, 6.214], [2.68, 3.437, 11.047], [2.575, 8.647, 10.699], [1.037, 8.575, 10.175], [1.202, 10.078, 6.307], [2.55, 5.073, 8.388], [4.798, 6.534, 8.532], [0.094, 6.334, 11.854], [4.012, 4.113, 10.355], [6.364, 1.635, 6.243], [6.637, 3.548, 10.86], [6.475, 1.238, 7.825], [8.223, 3.102, 10.879], [3.366, 1.736, 6.597], [7.773, 1.135, 8.809], [0.888, 9.844, 7.898], [4.951, 6.557, 15.547], [8.456, 7.984, 7.475], [6.737, 3.186, 5.998], [3.036, 3.499, 12.638], [7.277, 0.154, 10.084], [1.851, 8.677, 5.714], [2.822, 1.374, 19.174], [4.772, 2.833, 23.899], [9.967, 10.5, 20.62], [8.163, 4.076, 20.182], [1.411, 4.169, 20.15], [3.021, 1.684, 24.323], [6.365, 2.886, 20.335], [6.137, 5.935, 16.458], [3.019, 10.75, 22.796], [6.525, 10.748, 22.794], [10.066, 8.033, 19.939], [4.772, 4.085, 22.317], [3.695, 6.948, 16.553], [6.524, 9.376, 24.264], [10.022, 9.375, 24.275], [8.283, 9.338, 22.313], [3.055, 10.447, 20.667], [3.02, 6.937, 24.324], [6.563, 10.48, 20.702], [4.772, 1.361, 22.508], [10.02, 5.495, 22.8], [8.272, 6.613, 22.504], [6.523, 1.684, 24.322], [6.536, 7.975, 20.49], [8.325, 9.11, 20.2], [4.772, 8.083, 23.896], [4.593, 2.0, 16.618], [1.264, 9.337, 22.313], [8.274, 4.088, 22.316], [8.169, 10.47, 18.699], [1.478, 7.82, 18.217], [0.962, 2.422, 19.259], [1.271, 1.364, 22.507], [3.018, 5.496, 22.802], [4.77, 6.61, 22.51], [10.056, 0.991, 18.59], [6.514, 5.43, 20.668], [6.523, 4.125, 24.27], [10.45, 0.375, 14.904], [8.274, 1.364, 22.504], [9.029, 1.956, 11.766], [8.039, 7.634, 18.487], [1.271, 4.086, 22.32], [3.018, 9.376, 24.264], [6.522, 6.935, 24.323], [8.274, 2.831, 23.898], [6.522, 5.497, 22.799], [10.009, 7.663, 17.734], [4.773, 9.336, 22.313], [7.53, 5.028, 18.505], [4.857, 10.893, 18.811], [6.734, 1.344, 19.122], [4.744, 5.544, 18.801], [2.798, 0.96, 17.018], [10.016, 4.909, 20.538], [8.273, 8.083, 23.895], [3.025, 2.781, 20.627], [10.018, 4.123, 24.274], [1.327, 9.023, 20.166], [4.827, 9.278, 20.125], [1.268, 8.084, 23.897], [3.046, 5.309, 20.75], [10.019, 6.932, 24.325], [10.022, 10.745, 22.798], [10.022, 1.68, 24.325], [1.269, 6.612, 22.509], [4.608, 3.993, 20.171], [4.126, 2.882, 18.423], [2.001, 5.253, 18.472], [9.466, 9.178, 15.085], [3.022, 4.126, 24.275], [1.271, 2.83, 23.902], [2.75, 4.31, 14.292], [9.336, 4.534, 13.992], [8.676, 2.394, 19.275], [10.156, 6.441, 13.77], [1.006, 2.852, 14.456], [7.116, 4.199, 16.712], [3.073, 2.952, 15.628], [6.519, 1.213, 14.434], [5.066, 7.98, 18.503], [4.263, 5.41, 14.586], [0.48, 8.563, 13.825], [9.654, 3.139, 15.093], [8.221, 1.933, 14.844], [1.56, 1.312, 15.562], [6.428, 6.674, 19.035], [1.423, 5.514, 14.412], [7.443, 9.773, 14.636], [1.303, 10.436, 18.801], [5.297, 0.41, 15.583], [9.837, 9.488, 17.108], [2.372, 10.541, 14.354], [9.069, 4.054, 16.568], [0.136, 1.872, 16.792], [3.129, 7.967, 20.044], [3.136, 6.766, 18.389], [6.5, 2.378, 17.394]]}, "run_times": ["melt and quench of 2 cells with the learned potential PET-MAD, 64 runs (170 atoms): 2,195 to 5,505 s each on 4 vCPUs (AMD EPYC, Intel Xeon).", "r²SCAN relaxation, 126 runs (170 atoms): 146 to 971 s each on 16 vCPUs (AMD EPYC, Intel Xeon).", "HSE06 single point, 4 runs (170 atoms): 446 to 531 s each on 16 vCPUs (AMD EPYC)."]}